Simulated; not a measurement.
{"formula": "C10H9NO6", "space_group": "P-1", "property": "orbital make-up of the electronic states", "method": {"name": "r²SCAN+rVV10, with Löwdin's projections of the states", "program": "our DFT code", "known_error": "In our tests on 61 crystals, our DFT code and VASP agreed within 0.05 eV on a centre and 1 point on a share nine times in ten, but another choice of orbitals often changes a share by 10 to 60% of itself, and typically moves a centre by 0.1 eV, or by 0.3 for an early metal's d and 0.7 for a metal's p."}, "notes": ["Our DFT code projects the states on free atoms' orbitals, made orthogonal by Löwdin's method, and our own script averages over energy, so counts and shares are approximate.", "A shell's centre is the mean energy of the middle 80% of its filled states, over all its element's atoms, and its marks are the means around their 10% and 90% points. Its count includes its share of the bonds, so a formally empty shell has one too.", "What a shell has below the lowest energy that is counted, as in the 2s bands of N, O and F, is left out, so its count can be short.", "Energies are from the valence-band top, and states are counted down to −12 eV. A shell may have gaps between its marks, so its centre is a mean and needn't be a level. Weight in a distant band can pull a mark far out, and the centre too.", "The shares of the highest filled and the lowest empty state are means over any states that are degenerate with them. Those within 0.3 eV can differ, since a flatter band nearby can outweigh that state.", "The rest of the states lies in shells that aren't named, such as most elements' outer s, or in no orbital, as between the atoms.", "The remaining notes are on the crystal's structure and ground state.", "In a crystal of molecules, the gap in r²SCAN+rVV10 was typically 35 to 45% narrower than by G₀W₀ in our tests."], "structure": {"cell": {"a": 3.791, "b": 10.538, "c": 12.533, "alpha": 106.95, "beta": 95.31, "gamma": 92.22}, "sites": [["C", "2i", 0.0007, 0.0602, 0.2658], ["C", "2i", 0.0112, 0.2125, 0.7989], ["C", "2i", 0.1147, 0.8575, 0.1321], ["C", "2i", 0.1316, 0.0067, 0.6646], ["C", "2i", 0.1242, 0.9959, 0.1646], ["C", "2i", 0.135, 0.1449, 0.6978], ["C", "2i", 0.2441, 0.7894, 0.0229], ["C", "2i", 0.2827, 0.2161, 0.6236], ["C", "2i", 0.3489, 0.5836, 0.8967], ["C", "2i", 0.4245, 0.4242, 0.5986], ["H", "2i", 0.0126, 0.3197, 0.8239], ["H", "2i", 0.1328, 0.5714, 0.83], ["H", "2i", 0.2322, 0.9534, 0.5871], ["H", "2i", 0.2265, 0.0511, 0.1123], ["H", "2i", 0.2733, 0.3954, 0.5159], ["H", "2i", 0.4185, 0.488, 0.9057], ["H", "2i", 0.2981, 0.5948, 0.4102], ["H", "2i", 0.3963, 0.5278, 0.6431], ["H", "2i", 0.4247, 0.3629, 0.1216], ["O", "2i", 0.1562, 0.7403, 0.6206], ["O", "2i", 0.1773, 0.2651, 0.2494], ["O", "2i", 0.2335, 0.6567, 0.0025], ["O", "2i", 0.284, 0.3485, 0.6664], ["O", "2i", 0.3489, 0.8465, 0.9598], ["O", "2i", 0.3943, 0.1612, 0.5356], ["N", "2i", 0.0077, 0.2057, 0.3007]], "relaxed_in": "r²SCAN+rVV10", "starting_structure": "a measured one from the Crystallography Open Database"}, "values": {"filled_shells": {"C 2p": {"electrons_per_atom": 2.6, "centre_eV": -4.43, "lower_mark_eV": -8.7, "upper_mark_eV": -0.8}, "H 1s": {"electrons_per_atom": 0.7, "centre_eV": -4.72, "lower_mark_eV": -9.2, "upper_mark_eV": -1.9}, "O 2p": {"electrons_per_atom": 4.4, "centre_eV": -2.89, "lower_mark_eV": -7.1, "upper_mark_eV": -0.3}, "N 2p": {"electrons_per_atom": 2.0, "centre_eV": -7.08, "lower_mark_eV": -9.3, "upper_mark_eV": -5.7}}, "shares_within_0.3_eV_of_the_valence_band_top_percent": {"O 2p": 72, "C 2p": 25, "the rest": 2}, "shares_within_0.3_eV_of_the_conduction_band_bottom_percent": {"O 2p": 39, "C 2p": 36, "N 2p": 22, "the rest": 3}, "shares_of_the_highest_filled_state_percent": {"O 2p": 87, "C 2p": 11, "the rest": 2}, "shares_of_the_lowest_empty_state_percent": {"O 2p": 41, "C 2p": 30, "N 2p": 26, "the rest": 3}}, "ground_state": {"method": "r²SCAN+rVV10", "program": "our DFT code", "energy_above_hull_meV_per_atom": 348, "magnetic_order": "none"}, "notes_on_the_results": {"notes": ["The remaining notes are on the crystal's structure and ground state.", "Its volume ends 8% smaller than in the measured structure from which it began. The calculation leaves out thermal and zero-point expansion."]}, "run_times": {"this_property": ["Our DFT code, r²SCAN+rVV10 single point with density of states (52 atoms, 63 k-points, 450-point k-mesh for the density of states): 2.0 min on 16 vCPUs (AMD EPYC)."]}}